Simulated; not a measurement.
{"formula": "CaS", "space_group": "Fm-3m", "property": "point defect", "of": {"defect": "Y on Ca's site"}, "method": {"name": "HSE06 supercell at one k-point, with the atoms held where r²SCAN left them after a search in PBEsol, and corrected for its size", "program": "VASP 6.6.1, with our DFT code for the band gap and the permittivities, and pydefect 0.10.1 for the correction", "known_error": "Twenty donors' levels were 0.13 eV from measured ones on average, but the eight deeper than 0.1 eV were 0.3 off and the worst 1.2."}, "notes": ["Charges from +1 to −1 were calculated, in a supercell of 54 atoms whose images lie 12.1 Å apart. There, at one mean-value k-point, away from Γ, VASP relaxed nine defect structures with PBEsol, and then, with r²SCAN, the best at each charge that the defect held. A relaxation stops, often at its first step in the second functional, once it is predicted to gain under 4 meV more in the first or 8 meV in the second, and that gain is counted. One that runs out of steps may have up to 50 meV left. The size correction (after Kumagai and Oba) uses a static permittivity of 10.8.", "Only the nearest neighbours are listed, so longer bonds may be left out.", "The remaining notes are on the crystal's structure and ground state.", "The gap in r²SCAN is typically 20 to 30% too narrow, by our tests."], "caution": "Some of these results are doubtful; see the notes after them.", "structure": {"cell": {"a": 5.696}, "sites": [["Ca", "4a", 0, 0, 0], ["S", "4b", 0.5, 0.5, 0.5]], "relaxed_in": "r²SCAN", "starting_structure": "a measured one from the Crystallography Open Database"}, "values": {"host_band_gap_eV": 3.42, "stable_charges": [1, 0], "transition_levels": [{"charges": "+1/0", "above_valence_band_eV": 3.37, "below_conduction_band_eV": 0.05, "kind": "shallow donor"}]}, "ground_state": {"method": "r²SCAN", "program": "our DFT code", "energy_above_hull_meV_per_atom": 0, "magnetic_order": "none"}, "notes_on_the_results": {"notes": ["VASP then ran HSE06 on two of the defect's structures and on the perfect cell, with the atoms held. Those are the states that were stable in r²SCAN or might become so, and the hybrid hasn't tested any other charge. The valence-band top is the perfect cell's highest level, moved by r²SCAN's step from its k-point to the true top, and the gap of 3.4 eV is HSE06's by our DFT code.", "As the Fermi level rises through the gap, the defect's charge goes from +1 to 0. (+1/0) is shallow: no deeper state of its electron was found, and a hydrogen-like model with a calculated band mass of 0.42 free-electron masses binds it by roughly 0.05 eV. No negative state was found to be stable in the gap.", "Counting from the valence-band top, the study from r²SCAN's energies, in the same gap, has (+1/0) shallow, about 0.05 eV from the conduction-band bottom by a hydrogen-like model.", "At a charge of +1, it has 6 S at 2.76 Å, where Ca had 6 S at 2.85 Å.", "At a charge of −1 the extra electrons spread widely from each of the search's usual starting structures that settled in PBEsol, whose conduction band lies too low. So three distorted starting structures were relaxed again at a k-point where that band lies 0.29 eV higher. None gave a settled structure with those electrons localised in the gap. A DX centre isn't ruled out.", "A shallow level's depth isn't the hybrid's own, since the model takes its mass and permittivity from the study in r²SCAN. HSE06 often makes so wide a gap too narrow, by a few tenths of an eV or, in the widest, by over 2 eV, so levels may lie further from one edge or both than is given, and one just inside the true gap may be missed."]}, "run_times": {"this_property": ["Our DFT code, r²SCAN single point (2 atoms, 6×6×6 k-mesh): 4 s on 4 vCPUs (AMD EPYC).", "Our DFT code, HSE06 single point (2 atoms, 6×6×6 k-mesh): 4 s on 16 vCPUs (AMD EPYC).", "Our DFT code, r²SCAN single point with band energies (2 atoms, 7×7×7 k-mesh, bands at 4 k-points): 4 s on 4 vCPUs (AMD EPYC).", "Our DFT code, r²SCAN DFPT Γ-point phonons, permittivity and Born charges with their ground state (2 atoms, 6×6×6 k-mesh, further k-points of its own for the field's response): 8 s on 4 vCPUs (AMD EPYC).", "pydefect, finite-size charge corrections, 10 runs: 2 to 3 s each on 4 vCPUs, summing to 21 s.", "Its runs, timed or not, include those on the perfect crystal, and the semilocal search for the defect's structures."]}}